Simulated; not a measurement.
{"formula": "Ca2Ni3PtSb4", "space_group": "P-4m2", "property": "plasma frequency and Fermi velocity", "method": {"name": "r²SCAN", "program": "The DFT code and BoltzTraP2 26.3.1", "known_error": "In our tests on 28 metals, its plasma frequencies missed the measured ones by 13% in the median and were mostly too high, most of all in the magnets Fe and FeSn, at 1.7 and 2.6 times the measured."}, "notes": ["BoltzTraP2 interpolated the bands from 660 irreducible k-points. The sums over the Fermi surface are at 300 K, without spin–orbit coupling. The plasma frequency is Drude's, unscreened. All electrons are taken to have one mean free path λ, which isn't calculated. Correlations that make electrons heavier are left out."], "structure": {"cell": {"a": 4.465, "c": 10.216}, "sites": [["Ca", "2g", 0, 0.5, 0.241], ["Ni", "1a", 0, 0, 0], ["Ni", "2g", 0, 0.5, 0.6209], ["Pt", "1b", 0.5, 0.5, 0], ["Sb", "1c", 0.5, 0.5, 0.5], ["Sb", "1d", 0, 0, 0.5], ["Sb", "2g", 0, 0.5, 0.8629]], "relaxed_in": "r²SCAN", "starting_structure": "a calculated one from the Alexandria database"}, "values": {"plasma_frequency_eV": 3.98, "rms_fermi_velocity_1e5_m_per_s": 4.87, "resistivity_times_mean_free_path_1e-16_ohm_m2": 16.6, "lowest_plasma_frequency_eV": 3.47, "highest_plasma_frequency_eV": 4.21, "resistivity_times_mean_free_path_along_best_axis_1e-16_ohm_m2": 14.7, "resistivity_times_mean_free_path_along_worst_axis_1e-16_ohm_m2": 22.4}, "ground_state": {"method": "r²SCAN", "program": "dft", "energy_above_hull_meV_per_atom": 58, "magnetic_order": "none"}, "notes_on_the_results": {"notes": ["The plasma frequency is 4.21 eV in the ab plane and 3.47 along c, with a root mean square of 3.98. On their own k-mesh, these sums have 0.52 states per eV and atom at the Fermi level.", "The resistivity times λ is 14.7 × 10⁻¹⁶ Ω m² in the ab plane and 22.4 along c, with a harmonic mean of 16.6."]}, "run_times": {"this_property": ["r²SCAN single point with band energies (10 atoms, 256 k-points, bands at 50 k-points): 29 s on 4 vCPUs (AMD EPYC).", "r²SCAN single point with band energies, 6 runs (10 atoms, 256 k-points): from 16 s (bands at 115 k-points) to 62 s (bands at 320 k-points) on 16 vCPUs (AMD EPYC), summing to 3.6 min.", "BoltzTraP2, band interpolation and Boltzmann transport, 4 runs (10 atoms, 6 bands): from 4 s (50 irreducible k-points) to 7 s (660 irreducible k-points) on 4 vCPUs (Intel Xeon), summing to 21 s.", "Together these used 61 vCPU-minutes."]}}